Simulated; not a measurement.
{"material": "amorphous SiO₂/largely crystalline HfO₂ with an oxide layer of 50% Dy and 50% Nd", "family": "dipole layers between amorphous silica and largely crystalline hafnia", "design": {"dopant": "Dy", "codopant": "Nd", "share": 50}, "added_cations_1e14_per_cm2": {"Dy": 3.63, "Nd": 3.63}, "method": "Learned potentials made this structure. NEP89 quenched the two films, and PET-MAD relaxed them, and then, with every mass set to 25 u, melted the middle of the stack at 5000 K, held it at 3200 K for 4.5 ps, cooled it to 1400 K in 9 ps and then to 100 K, and relaxed it. r²SCAN in our DFT code at 500 eV (PAW, Γ point, dipole correction) then relaxed it for up to 12 steps, towards 0.12 eV/Å. Atoms tagged 0 stayed where the potentials put them, and those tagged 2 moved as one body. The undoped stacks' and crystalline oxides' values were calculated beforehand in our DFT code, with the same PAW files. A threshold shift is the vacuum step of a blank, which is the same stack with a layer of HfO₂, less this stack's. The learned potential is poor for open 4f shells, so it melted Y in place of Dy, and only the DFT relaxation tells the two apart. There Dy is trivalent, with its 4f electrons held in the core, so their levels are left out of the gap. The learned potential is poor for open 4f shells, so it melted La in place of Nd, and only the DFT relaxation tells the two apart. There Nd is trivalent, with its 4f electrons held in the core, so their levels are left out of the gap.", "check_against_measurements": "This method missed its check: for six elements, differences between mean shifts were 0.32 V off, where 0.25 was allowed and predicting no change gives 0.44. That supports a large change's direction, and not its size. The other quantities are unchecked. Measured with Dy alone, in other stacks: about −0.25 V from a 1 nm cap, of which an unknown share reached the interface (Van Elshocht et al., Journal of Vacuum Science and Technology B 27, 209, 2009). No measured shift was compared for Nd.", "limits": "There is no silicon channel, gate metal or fixed charge, and the layer was put at the interface by hand. The potentials have no explicit long-range electrostatics. PET-MAD's energies favour large dipoles more than r²SCAN's do, so it probably exaggerates differences between layers. The slab's free faces can set its gap. The melt's height is fixed by an assumed volume for each oxide, which the added thickness mostly repeats.", "note": "This is one small glass. Its step scatters from glass to glass by 0.6 to 1.2 V, depending on the layer, so only the mean of many is a prediction. A state's shares are as our DFT code divides it among the atoms, and another division would give other shares.", "caution": "Some of these results are doubtful; see the notes after them.", "zero_of_the_shifts": "The blank only adds HfO₂ to HfO₂, which should shift nothing, yet its vacuum step lies 0.26 ± 0.05 V from that of the stack with no layer, for an unknown cause. So the zero of these shifts is unsure by about that much, and those from the blank were mostly more negative than the measured ones.", "threshold_shift_of_all_cells_V": {"mean": -0.592, "standard_error": 0.069, "cells": 128, "mean_from_the_stack_with_no_layer": -0.327}, "r2SCAN": {"vacuum_step_hafnia_less_silica_eV": -1.284, "slab_gap_eV": 4.165, "highest_filled_state_shares": {"O": 0.94, "Si": 0.0, "Hf": 0.02, "Nd": 0.01, "Dy": 0.02}, "lowest_empty_state_shares": {"O": 0.42, "Si": 0.01, "Hf": 0.49, "Nd": 0.07, "Dy": 0.01}, "threshold_shift_V": 0.008, "largest_force_left_eV_per_angstrom": 0.558, "dopants": {"Dy": {"effective_coordination_number": 5.52, "oxygen_bond_angstrom": 2.241, "share_of_its_oxygens_on_Si": 0.42, "share_of_its_oxygens_on_Hf": 0.47}, "Nd": {"effective_coordination_number": 6.45, "oxygen_bond_angstrom": 2.44, "share_of_its_oxygens_on_Si": 0.48, "share_of_its_oxygens_on_Hf": 0.43}}, "Si_O_Si_bridges": 43, "oxygens_on_one_Si": 10, "O_O_bonds": 0}, "structure_from_the_learned_potentials": {"cell_angstrom": [10.5, 10.5, 29.0], "elements": "O O O O O O Si O Si Si Si O O O O O Si Si Si O O O O O O Si Si Si O O O Si O O O O Si O O O O Si O O O O Si Si O O Si Si O O Si O O O O O Si Si Si Si O O O Si O O O Si O O Hf O O Hf Hf Hf O O O Hf O O O O Hf O O O Hf O O Hf O O O O Hf O Hf O O Hf O O O O O O Hf Hf Hf O Hf Hf O O O Hf Hf O Hf O O O Hf O Hf O O O O O O O O Hf Hf O O Hf Nd Nd O O O Dy O Dy O Dy Nd O O O O O O O Nd Dy", "tags": "01000110010010111010110110011101111010000110111101110000110000011010101022221112112112212212212122211122122221112211111112221112121121212122221111111111111111111111", "positions_angstrom": [[2.609, 7.785, 8.147], [7.507, 6.728, 12.408], [5.663, 5.964, 8.364], [4.306, 8.141, 6.199], [8.296, 1.01, 6.036], [6.086, 8.857, 13.648], [7.584, 0.851, 11.12], [8.242, 5.737, 7.359], [5.286, 4.387, 8.298], [10.099, 8.964, 12.806], [10.488, 8.053, 6.313], [6.395, 3.799, 7.288], [9.642, 5.927, 11.399], [2.153, 3.563, 5.579], [5.493, 3.887, 9.814], [0.906, 9.721, 9.584], [0.764, 5.83, 11.071], [8.825, 5.439, 5.873], [1.237, 8.17, 9.027], [3.838, 4.085, 7.636], [4.197, 1.125, 9.637], [0.642, 4.68, 9.947], [0.274, 1.742, 5.869], [7.187, 2.462, 11.148], [4.52, 1.404, 15.416], [6.728, 1.001, 6.366], [0.624, 3.317, 6.113], [2.96, 1.013, 15.319], [7.806, 6.963, 9.673], [0.208, 2.636, 12.721], [6.477, 1.127, 7.994], [5.5, 0.387, 9.068], [0.351, 10.423, 12.712], [6.468, 0.018, 10.309], [6.177, 4.426, 12.533], [6.797, 8.0, 7.383], [1.113, 3.362, 9.206], [1.538, 8.068, 5.795], [9.853, 0.628, 8.063], [2.889, 5.972, 6.124], [6.051, 10.086, 5.942], [1.152, 1.342, 12.754], [2.646, 3.134, 9.721], [4.785, 4.361, 5.219], [4.436, 2.626, 11.746], [0.465, 1.989, 9.768], [3.355, 2.031, 10.677], [10.361, 0.508, 9.552], [9.567, 6.902, 5.575], [9.057, 0.534, 10.534], [7.336, 9.858, 13.821], [8.475, 7.073, 11.181], [9.976, 4.324, 5.543], [4.895, 9.647, 8.263], [7.15, 6.618, 8.176], [6.222, 2.207, 5.382], [0.319, 9.756, 16.242], [1.244, 7.21, 10.33], [7.487, 4.775, 5.11], [0.604, 3.731, 7.667], [3.409, 4.463, 6.102], [5.507, 8.925, 6.945], [6.265, 3.812, 5.668], [5.803, 3.422, 11.349], [2.295, 1.225, 11.592], [0.049, 7.833, 7.965], [0.568, 7.93, 13.526], [2.859, 7.511, 6.563], [9.329, 8.47, 11.432], [9.984, 9.557, 5.964], [10.127, 2.015, 16.48], [9.77, 0.587, 6.456], [8.878, 3.617, 21.876], [1.886, 8.868, 21.883], [7.129, 10.281, 22.361], [3.629, 1.222, 23.89], [8.895, 4.649, 17.945], [3.372, 0.771, 18.578], [2.036, 3.567, 19.722], [5.38, 2.369, 23.464], [3.627, 4.794, 20.27], [1.181, 6.751, 16.757], [3.634, 8.913, 23.841], [0.294, 0.675, 17.766], [7.124, 7.566, 19.583], [1.882, 6.146, 22.073], [7.132, 6.472, 23.886], [3.907, 7.354, 15.351], [7.13, 5.031, 22.36], [1.881, 3.618, 21.879], [5.409, 7.67, 17.757], [5.384, 3.615, 21.877], [3.63, 10.281, 22.365], [8.96, 7.308, 17.789], [8.88, 8.866, 21.88], [7.045, 6.404, 17.493], [0.132, 6.472, 23.888], [5.379, 0.894, 22.076], [7.131, 1.223, 23.886], [7.672, 2.905, 14.556], [0.072, 5.94, 18.195], [3.972, 2.61, 19.062], [8.88, 2.369, 23.461], [3.632, 3.664, 23.835], [2.326, 1.32, 16.784], [1.883, 7.617, 23.466], [1.881, 0.896, 22.075], [0.13, 1.224, 23.888], [3.633, 6.47, 23.886], [3.587, 10.143, 20.262], [9.22, 1.837, 18.963], [1.688, 4.629, 18.109], [0.131, 10.282, 22.364], [3.631, 5.031, 22.36], [8.88, 8.658, 19.683], [8.789, 10.005, 18.073], [8.75, 3.36, 16.171], [5.432, 3.89, 19.746], [7.201, 4.876, 20.268], [0.083, 9.886, 20.185], [2.028, 9.721, 18.19], [5.382, 7.618, 23.462], [1.881, 2.368, 23.464], [0.13, 8.914, 23.839], [5.378, 8.646, 19.6], [3.576, 7.616, 19.582], [6.872, 2.4, 19.879], [8.881, 0.893, 22.073], [1.873, 8.636, 19.837], [5.379, 8.866, 21.877], [7.332, 0.979, 18.582], [7.21, 10.047, 20.186], [5.382, 6.143, 22.071], [0.085, 4.531, 20.126], [7.128, 8.914, 23.836], [7.067, 2.367, 17.133], [7.131, 3.665, 23.838], [5.607, 4.935, 18.058], [0.128, 3.665, 23.835], [0.131, 5.033, 22.361], [8.882, 7.618, 23.465], [8.882, 6.145, 22.074], [0.272, 7.345, 19.621], [8.724, 3.582, 19.789], [1.638, 4.242, 14.348], [8.699, 3.963, 12.88], [7.497, 0.473, 12.676], [7.081, 7.627, 15.846], [9.892, 4.48, 14.916], [6.159, 6.606, 14.076], [6.913, 5.157, 15.793], [5.653, 3.258, 15.598], [7.304, 10.376, 15.36], [1.739, 8.294, 15.278], [5.165, 9.314, 15.91], [3.026, 9.948, 14.98], [1.559, 5.37, 12.371], [8.82, 9.11, 13.847], [5.33, 10.403, 18.259], [2.041, 1.713, 14.141], [3.715, 4.394, 15.487], [1.544, 1.703, 19.185], [3.58, 6.005, 17.281], [8.873, 8.911, 16.146]]}, "structure_after_r2SCAN": {"cell_angstrom": [10.5, 10.5, 29.0], "elements": "O O O O O O Si O Si Si Si O O O O O Si Si Si O O O O O O Si Si Si O O O Si O O O O Si O O O O Si O O O O Si Si O O Si Si O O Si O O O O O Si Si Si Si O O O Si O O O Si O O Hf O O Hf Hf Hf O O O Hf O O O O Hf O O O Hf O O Hf O O O O Hf O Hf O O Hf O O O O O O Hf Hf Hf O Hf Hf O O O Hf Hf O Hf O O O Hf O Hf O O O O O O O O Hf Hf O O Hf Nd Nd O O O Dy O Dy O Dy Nd O O O O O O O Nd Dy", "tags": "01000110010010111010110110011101111010000110111101110000110000011010101022221112112112212212212122211122122221112211111112221112121121212122221111111111111111111111", "positions_angstrom": [[2.609, 7.785, 8.147], [7.629, 6.555, 12.361], [5.663, 5.964, 8.364], [4.306, 8.141, 6.199], [8.296, 1.01, 6.036], [6.028, 8.763, 13.341], [7.58, 0.88, 11.082], [8.242, 5.737, 7.359], [5.286, 4.387, 8.298], [10.016, 9.003, 12.48], [10.488, 8.053, 6.313], [6.395, 3.799, 7.288], [9.726, 5.866, 11.36], [2.153, 3.563, 5.579], [5.476, 3.871, 9.799], [0.917, 9.756, 9.558], [0.854, 5.874, 11.095], [8.825, 5.439, 5.873], [1.242, 8.194, 9.025], [3.838, 4.085, 7.636], [4.186, 1.109, 9.566], [0.834, 4.764, 9.929], [0.274, 1.742, 5.869], [7.231, 2.491, 11.085], [4.574, 1.022, 15.075], [6.728, 1.001, 6.366], [0.624, 3.317, 6.113], [3.024, 0.636, 14.889], [7.786, 6.847, 9.66], [0.194, 2.706, 12.675], [6.477, 1.127, 7.994], [5.506, 0.38, 9.053], [0.265, 10.451, 12.482], [6.471, 0.025, 10.284], [6.146, 4.366, 12.478], [6.797, 8.0, 7.383], [1.132, 3.393, 9.201], [1.538, 8.068, 5.795], [9.853, 0.628, 8.063], [2.889, 5.972, 6.124], [6.051, 10.086, 5.942], [1.077, 1.359, 12.603], [2.667, 3.103, 9.666], [4.785, 4.361, 5.219], [4.458, 2.54, 11.695], [0.406, 2.057, 9.761], [3.355, 1.996, 10.612], [10.364, 0.546, 9.545], [9.567, 6.902, 5.575], [9.049, 0.546, 10.518], [7.241, 9.777, 13.628], [8.529, 6.968, 11.102], [9.976, 4.324, 5.543], [4.895, 9.647, 8.263], [7.15, 6.618, 8.176], [6.222, 2.207, 5.382], [0.448, 8.981, 15.854], [1.289, 7.27, 10.35], [7.487, 4.775, 5.11], [0.604, 3.731, 7.667], [3.409, 4.463, 6.102], [5.507, 8.925, 6.945], [6.265, 3.812, 5.668], [5.817, 3.353, 11.294], [2.233, 1.211, 11.452], [0.049, 7.833, 7.965], [0.418, 7.859, 13.086], [2.859, 7.511, 6.563], [9.242, 8.448, 11.142], [9.984, 9.557, 5.964], [10.24, 1.099, 15.695], [9.77, 0.587, 6.456], [8.948, 2.929, 21.322], [1.956, 8.18, 21.329], [7.199, 9.594, 21.807], [3.699, 0.534, 23.336], [8.869, 4.059, 17.506], [3.417, 0.178, 18.139], [2.07, 2.994, 19.162], [5.45, 1.681, 22.91], [3.717, 4.141, 19.707], [1.337, 5.98, 15.815], [3.704, 8.225, 23.287], [0.426, 0.018, 17.19], [7.175, 6.937, 18.962], [1.952, 5.458, 21.519], [7.202, 5.785, 23.331], [3.994, 6.954, 14.844], [7.2, 4.344, 21.806], [1.951, 2.93, 21.324], [5.34, 7.145, 17.259], [5.454, 2.927, 21.323], [3.7, 9.593, 21.81], [8.983, 6.711, 17.086], [8.95, 8.178, 21.325], [7.019, 5.949, 16.911], [0.202, 5.784, 23.333], [5.449, 0.207, 21.521], [7.201, 0.535, 23.332], [7.771, 2.54, 14.374], [0.07, 5.295, 17.241], [4.057, 2.01, 18.472], [8.95, 1.682, 22.907], [3.702, 2.976, 23.281], [2.36, 0.718, 16.377], [1.953, 6.929, 22.911], [1.951, 0.208, 21.521], [0.2, 0.536, 23.334], [3.703, 5.783, 23.332], [3.696, 9.474, 19.738], [9.251, 1.392, 18.044], [1.73, 4.074, 17.53], [0.201, 9.595, 21.81], [3.701, 4.344, 21.805], [8.94, 8.012, 19.102], [8.858, 9.415, 17.593], [8.89, 2.481, 16.006], [5.517, 3.246, 19.154], [7.256, 4.226, 19.711], [0.148, 9.171, 19.639], [2.187, 9.058, 17.677], [5.452, 6.93, 22.907], [1.951, 1.681, 22.909], [0.2, 8.226, 23.285], [5.396, 8.04, 19.092], [3.632, 6.944, 19.121], [6.998, 1.712, 19.418], [8.951, 0.205, 21.519], [1.91, 7.93, 19.277], [5.449, 8.178, 21.322], [7.321, 0.343, 18.034], [7.283, 9.382, 19.639], [5.452, 5.456, 21.517], [0.167, 3.807, 19.62], [7.198, 8.227, 23.282], [6.973, 1.912, 16.813], [7.201, 2.978, 23.283], [5.628, 4.35, 17.443], [0.198, 2.977, 23.28], [0.201, 4.345, 21.806], [8.952, 6.93, 22.91], [8.952, 5.457, 21.519], [0.407, 6.648, 18.753], [8.794, 2.969, 19.256], [1.645, 4.08, 14.246], [8.618, 4.138, 13.106], [7.37, 0.514, 12.624], [6.983, 7.343, 15.417], [9.941, 4.112, 15.173], [5.911, 6.361, 13.681], [6.824, 4.915, 15.124], [5.694, 2.948, 15.339], [7.26, 10.061, 15.24], [1.865, 7.812, 14.614], [5.124, 8.933, 15.515], [3.053, 9.599, 14.416], [1.67, 5.473, 12.415], [8.745, 9.103, 13.51], [5.393, 9.848, 17.766], [2.056, 1.56, 13.939], [3.729, 4.002, 15.168], [1.599, 1.084, 18.73], [3.615, 5.555, 16.819], [8.884, 8.425, 15.628]]}, "notes_on_the_results": {"known_limit": "Where our DFT code holds a lanthanide's 4f shell in the core, it uses pslibrary's PAW files with an added f projector. That projector was set by agreement with VASP, so a repeat in VASP isn't wholly independent. "}, "run_times": ["melt and quench of 2 cells with the learned potential PET-MAD, 64 runs (164 atoms): 3,372 to 6,911 s each on 4 vCPUs (AMD EPYC).", "r²SCAN relaxation in our DFT code, 128 runs (164 atoms): 130 to 1,704 s each on 16 vCPUs (AMD EPYC, Intel Xeon).", "HSE06 single point in our DFT code, 4 runs (164 atoms): 450 to 790 s each on 16 vCPUs (AMD EPYC)."]}